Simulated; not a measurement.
{"formula": "VMnIrGa", "space_group": "I-4m2", "property": "relaxed structure and formation energy", "method": {"name": "r²SCAN", "program": "dft", "known_error": "On magnetic metals in our tests, it missed measured formation enthalpies by 0.08 eV per atom and volumes by 2% on average. Its competing phases and elements may have used any of our builds. Put on one zero, their energies agreed within 0.13 meV per atom in nine of ten, but about one magnetic run in fifty ended in another state."}, "notes": ["A learned potential took the relaxation's first steps, and DFT finished it. No distortion of lower symmetry was looked for, except any that an order of spins or orbitals brings, so the crystal may be unstable against one.", "The values with spin–orbit coupling rest on a further run, with no atom moved and the spins started along c. All the others leave it out.", "The hull is built from a list of measured and predicted phases of these elements, in the same method. Most of those were relaxed by a learned potential and then loosely by DFT, which in a few left the potential's cell as it was.", "In our tests the cohesive energies of 22 transition metals missed by 0.4 eV per atom on average, and a compound carries its elements' errors in proportion.", "The states at the Fermi level are averaged over about 0.1 eV.", "Our list of phases has no other structure of this formula, so none was compared.", "r²SCAN can give a metal moments that are too large, or that the real one lacks, and can choose the wrong order."], "values": {"formation_energy_eV_per_atom": -0.437, "energy_above_hull_meV_per_atom": 40, "cohesive_energy_eV_per_atom": 4.9, "band_gap_eV": 0.0, "states_at_fermi_level_per_eV_per_atom": 0.55, "unenhanced_sommerfeld_coefficient_mJ_per_K2_per_mol_of_atoms": 1.3, "density_g_per_cm3": 11.12, "volume_Å3_per_atom": 13.73, "magnetic_order": "ferrimagnetic", "kind_of_order_is_decided_in_this_method": true, "net_moment_μB_per_formula_unit": 1.81, "formation_energy_with_spin_orbit_eV_per_atom": -0.435, "band_gap_with_spin_orbit_eV": 0.0, "states_at_fermi_level_with_spin_orbit_per_eV_per_atom": 0.57, "dimensions_of_bonding": 3, "is_polar": false, "nearest_neighbours_Å": {"Mn–Ga": 2.67, "V–Ir": 2.67, "V–Mn": 2.67}, "neighbours": {"V": "4 Mn at 2.67 Å, 4 Ir at 2.67 Å and 4 Ga at 2.72 Å [cuboctahedron]", "Mn": "4 V at 2.67 Å, 4 Ga at 2.67 Å and 4 Ir at 2.72 Å [cuboctahedron]", "Ir": "4 V at 2.67 Å, 4 Ga at 2.67 Å and 4 Mn at 2.72 Å [cuboctahedron]", "Ga": "4 Mn at 2.67 Å, 4 Ir at 2.67 Å and 4 V at 2.72 Å [cuboctahedron]"}, "shortest_distances_of_other_pairs_Å": {"V–V": 3.84, "Mn–Mn": 3.84, "Ir–Ir": 3.84, "Ga–Ga": 3.84}, "lowest_mixture_of_other_formulas": [{"formula": "MnIr2Ga4", "space_group": "R-3m", "share_of_atoms": 0.412, "formation_energy_eV_per_atom": -0.496, "structure_is_by_analogy": true}, {"formula": "V3Ir", "space_group": "Pm-3n", "share_of_atoms": 0.314, "formation_energy_eV_per_atom": -0.563, "structure_is_from": "the Materials Project"}, {"formula": "Mn3Ir", "space_group": "Pm-3m", "share_of_atoms": 0.216, "formation_energy_eV_per_atom": -0.363, "structure_is_by_analogy": true}, {"formula": "Mn2VGa", "space_group": "Fm-3m", "share_of_atoms": 0.059, "formation_energy_eV_per_atom": -0.311, "structure_is_from": "the Materials Project"}], "energy_above_that_mixture_meV_per_atom": 40}, "structure": {"cell": {"a": 3.843, "c": 7.437}, "sites": [["V", "2a", 0, 0, 0], ["Mn", "2c", 0, 0.5, 0.25], ["Ir", "2d", 0, 0.5, 0.75], ["Ga", "2b", 0, 0, 0.5]], "relaxed_in": "r²SCAN", "before_relaxation": {"source": "a calculated one from the Open Quantum Materials Database", "space_group": "F-43m", "cell": {"a": 5.926}, "sites": [["V", "4a", 0, 0, 0], ["Mn", "4c", 0.25, 0.25, 0.25], ["Ir", "4d", 0.75, 0.75, 0.75], ["Ga", "4b", 0.5, 0.5, 0.5]]}}, "notes_on_the_results": {"notes": ["The crystal's relaxation began in space group F-43m with 4 atoms in the primitive cell, and didn't keep that symmetry.", "The formation energy is relative to bcc V, antiferromagnetic δ-Mn (lower in r²SCAN than its usual form), fcc Ir and α-Ga."]}, "run_times": {"relaxation_and_ground_state": ["The learned potential PET-OMat, first guess at the structure, which DFT may not use (4 atoms): 10 s on 4 vCPUs (AMD EPYC).", "r²SCAN single point (4 atoms, 6×6×6 k-mesh, spin-polarised): 9 s on 4 vCPUs (AMD EPYC).", "r²SCAN relaxation (4 atoms, 9×9×9 k-mesh, spin-polarised, 5 steps): 11 s on 4 vCPUs (AMD EPYC).", "r²SCAN relaxation, 6 runs (spin-polarised): from 12 s (8 atoms, 392 k-points, 6 steps) to 73 s (8 atoms, 2,048 k-points, 5 steps) on 16 vCPUs (AMD EPYC), summing to 2.9 min.", "r²SCAN single point, 9 runs (spin-polarised): from 7 s (4 atoms, 9×9×9 k-mesh, light settings) to 44 s (4 atoms, 3,888 k-points) on 4 vCPUs (AMD EPYC), summing to 3.4 min.", "r²SCAN single point, 4 runs (spin-polarised): from 14 s (16 atoms, 256 k-points, light settings) to 30 s (8 atoms, 2,048 k-points) on 16 vCPUs (AMD EPYC), summing to 99 s.", "r²SCAN single point with band energies (4 atoms, 3,888 k-points, bands at 301 k-points, spin-polarised): 17 s on 16 vCPUs (AMD EPYC).", "r²SCAN single point with density of states (4 atoms, 15×15×15 k-mesh, spin-polarised): 15 s on 16 vCPUs (AMD EPYC).", "r²SCAN+SOC single point with density of states (4 atoms, 15×15×15 k-mesh): 39 s on 16 vCPUs (AMD EPYC).", "Together these used 1.8 vCPU-hours."]}}